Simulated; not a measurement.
{"material": "amorphous Si₀.₇Ti₀.₃O₂ on InP", "family": "amorphous insulators on silicon, germanium and other cubic channels", "design": {"channel": "InP", "host": "Si", "guest": "Ti", "share": 0.3, "nitrogen": 0}, "what": "one cell of amorphous Si₀.₇Ti₀.₃O₂", "formula": "Ti11O74Si26", "method": "Quenched from the melt with the learned potential PET-MAD, which also gave the vibrations, and relaxed with its cell in r²SCAN (our DFT code). The gap with vibrations is from one snapshot, so its difference from the gap at rest is noisy. A gap is at Γ. It passes over one filled level for every 20 anions, and up to as many empty ones that are spread over fewer than ten atoms. The optical permittivity is from r²SCAN in VASP.", "check_against_measurements": {"summary": "This method failed its check, against internal photoemission from one group on 12 channels and photoemission from seven groups on silicon. Between channels, a change in the insulator's conduction edge over the channel's valence edge was 0.68 eV off (root mean square), where 0.5 was allowed and predicting no change gives 0.70. A change of insulator was 0.69 eV off for electrons, against 0.64, and 0.87 for holes, against 0.92. Without silica, both were about twice as far off as predicting no change. Against internal photoemission, the conduction edges of insulators other than silica lay 0.5 eV too low on silicon, on average, and 0.5 eV too high on germanium. Barriers for holes were 0.7 eV too high on average, and Al₂O₃'s and HfO₂'s on silicon 0.9 to 2.3 eV too high. Nine of the alloy channels weren't compared, SiGe among them. The channel's gap, which the barrier for electrons subtracts, is unchecked, as are the density, the permittivity and the bonds.", "properties": {}}, "caveats": ["By our own rule, a cell is partly crystallised if its cations' strongest Bragg peak is over half a perfect crystal's. Glassy ones have 0.15 to 0.4 of it, and some lie between.", "The hybrid's gaps of these glasses can miss those of real films by about 2 eV either way. Silica's is 9.9 eV against a measured 8.9 (Afanas'ev and Stesmans, 2000)."], "quench_ps": 14.4, "partly_crystallised": false, "density_g_cm3": 2.348, "optical_permittivity_zz": 2.491, "gap_ev": {"r2scan": 3.81, "hse06": 5.134, "dielectric_dependent_pbe0": 7.501, "dielectric_dependent_pbe0_with_vibrations": 7.442}, "cations": {"Si": {"anions_around": 4.0, "median_bond_angstrom": 1.623}, "Ti": {"anions_around": 5.0, "median_bond_angstrom": 1.847}}, "largest_force_left_ev_angstrom": 0.044, "structure_from_learned_potential": {"lattice_angstrom": [[12.032, 0.0, 0.0], [0.0, 12.032, 0.0], [0.0, 0.0, 12.032]], "sites_fractional": [["Ti", 0.8479, 0.8653, 0.787], ["O", 0.1807, 0.2732, 0.7186], ["O", 0.9471, 0.7826, 0.488], ["Si", 0.8803, 0.9646, 0.151], ["Si", 0.8256, 0.0513, 0.5917], ["Ti", 0.0168, 0.8969, 0.9296], ["O", 0.798, 0.6802, 0.2719], ["Si", 0.2819, 0.9194, 0.9647], ["Si", 0.5729, 0.5287, 0.4656], ["O", 0.3824, 0.4713, 0.2734], ["Si", 0.9264, 0.6756, 0.5626], ["O", 0.3305, 0.7936, 0.983], ["O", 0.6704, 0.5201, 0.5625], ["Si", 0.6745, 0.8336, 0.0963], ["Si", 0.31, 0.2971, 0.7549], ["Si", 0.3696, 0.5165, 0.6296], ["O", 0.5626, 0.0268, 0.7948], ["O", 0.4015, 0.8466, 0.1894], ["Si", 0.4767, 0.7183, 0.6928], ["O", 0.4512, 0.5188, 0.5241], ["O", 0.7593, 0.7346, 0.0588], ["O", 0.2448, 0.5565, 0.5985], ["O", 0.2652, 0.9794, 0.0857], ["Si", 0.8537, 0.2899, 0.7024], ["O", 0.8933, 0.5652, 0.4937], ["O", 0.6196, 0.8049, 0.2151], ["Si", 0.1175, 0.5377, 0.6329], ["O", 0.2878, 0.0095, 0.3025], ["O", 0.7092, 0.54, 0.1269], ["O", 0.3656, 0.3938, 0.6834], ["O", 0.7365, 0.863, 0.4239], ["O", 0.5202, 0.8792, 0.4356], ["O", 0.5912, 0.6457, 0.4049], ["O", 0.6275, 0.4482, 0.9441], ["Ti", 0.5278, 0.181, 0.1161], ["Ti", 0.3939, 0.1487, 0.3582], ["O", 0.0399, 0.2869, 0.2213], ["O", 0.4187, 0.6005, 0.7228], ["O", 0.2063, 0.2755, 0.0761], ["O", 0.8184, 0.6886, 0.646], ["Si", 0.764, 0.1458, 0.2366], ["O", 0.3207, 0.9679, 0.5102], ["O", 0.8664, 0.3657, 0.5907], ["O", 0.8283, 0.2375, 0.312], ["Ti", 0.4131, 0.731, 0.0914], ["Si", 0.7345, 0.4438, 0.8609], ["O", 0.1658, 0.92, 0.9003], ["O", 0.475, 0.7981, 0.7989], ["O", 0.6685, 0.2046, 0.1625], ["O", 0.3079, 0.6392, 0.1533], ["Si", 0.1151, 0.3555, 0.1351], ["O", 0.7066, 0.8422, 0.8344], ["O", 0.5476, 0.4088, 0.1442], ["Si", 0.3008, 0.508, 0.1731], ["O", 0.9118, 0.9802, 0.8647], ["O", 0.9075, 0.0423, 0.4837], ["Ti", 0.4689, 0.1086, 0.8758], ["O", 0.3123, 0.2237, 0.4357], ["O", 0.697, 0.0522, 0.5567], ["O", 0.8664, 0.3856, 0.1588], ["O", 0.5671, 0.85, 0.0153], ["O", 0.4476, 0.0667, 0.1855], ["O", 0.175, 0.4609, 0.1945], ["Si", 0.3141, 0.3243, 0.0091], ["O", 0.4162, 0.2402, 0.0058], ["O", 0.0417, 0.6484, 0.6297], ["O", 0.9417, 0.399, 0.3766], ["O", 0.7053, 0.054, 0.3126], ["O", 0.3019, 0.8085, 0.3983], ["Si", 0.9178, 0.3254, 0.2685], ["Si", 0.7988, 0.6386, 0.1449], ["Si", 0.2378, 0.9299, 0.4066], ["Ti", 0.571, 0.8905, 0.864], ["O", 0.9792, 0.9185, 0.0733], ["O", 0.8462, 0.1619, 0.6672], ["Si", 0.3528, 0.9704, 0.1868], ["Ti", 0.0991, 0.3536, 0.8175], ["O", 0.7242, 0.5476, 0.7763], ["Si", 0.9121, 0.4584, 0.0551], ["O", 0.4082, 0.7735, 0.5924], ["Si", 0.494, 0.3947, 0.2689], ["O", 0.8448, 0.45, 0.9398], ["O", 0.4615, 0.2642, 0.2605], ["O", 0.3783, 0.9918, 0.9041], ["Si", 0.3998, 0.8541, 0.4862], ["O", 0.9166, 0.5857, 0.0998], ["O", 0.5146, 0.6142, 0.0564], ["Si", 0.9385, 0.4391, 0.5028], ["O", 0.5669, 0.105, 0.9948], ["O", 0.3937, 0.1984, 0.7744], ["O", 0.5155, 0.1007, 0.4331], ["O", 0.1062, 0.9341, 0.4095], ["O", 0.5743, 0.4295, 0.3718], ["O", 0.1108, 0.4886, 0.7612], ["O", 0.7566, 0.9387, 0.1017], ["Ti", 0.6281, 0.0008, 0.4332], ["O", 0.9098, 0.9119, 0.2718], ["O", 0.8534, 0.937, 0.6571], ["O", 0.0642, 0.4449, 0.5516], ["Si", 0.5959, 0.5071, 0.0642], ["Ti", 0.9518, 0.915, 0.4147], ["Si", 0.7055, 0.6104, 0.6588], ["O", 0.3398, 0.4455, 0.0582], ["O", 0.0382, 0.4042, 0.0279], ["O", 0.2671, 0.3455, 0.8817], ["O", 0.965, 0.3056, 0.7808], ["O", 0.9592, 0.7812, 0.8515], ["O", 0.7515, 0.334, 0.7815], ["O", 0.6054, 0.6987, 0.6603], ["O", 0.8689, 0.0984, 0.163], ["Ti", 0.681, 0.7548, 0.3446]]}, "structure_after_r2scan": {"lattice_angstrom": [[11.798, 0.073, 0.132], [0.073, 12.223, -0.122], [0.132, -0.122, 11.972]], "sites_fractional": [["Ti", 0.8446, 0.8752, 0.7817], ["O", 0.184, 0.2812, 0.719], ["O", 0.946, 0.7732, 0.4822], ["Si", 0.881, 0.9585, 0.1484], ["Si", 0.8192, 0.0537, 0.5857], ["Ti", 0.019, 0.9026, 0.9188], ["O", 0.8081, 0.6802, 0.2675], ["Si", 0.2826, 0.9207, 0.9677], ["Si", 0.5769, 0.531, 0.4677], ["O", 0.3772, 0.4734, 0.2755], ["Si", 0.9271, 0.6709, 0.5592], ["O", 0.3258, 0.795, 0.9863], ["O", 0.673, 0.5187, 0.5649], ["Si", 0.6745, 0.8293, 0.0983], ["Si", 0.3152, 0.301, 0.7544], ["Si", 0.3725, 0.5182, 0.638], ["O", 0.5641, 0.0272, 0.7912], ["O", 0.4, 0.8503, 0.192], ["Si", 0.4723, 0.7192, 0.6997], ["O", 0.4533, 0.5275, 0.5295], ["O", 0.7641, 0.7333, 0.0564], ["O", 0.2449, 0.5519, 0.6079], ["O", 0.2583, 0.979, 0.0905], ["Si", 0.852, 0.2886, 0.6986], ["O", 0.8956, 0.5595, 0.492], ["O", 0.6235, 0.8021, 0.2209], ["Si", 0.1143, 0.5343, 0.6383], ["O", 0.2834, 0.0079, 0.3117], ["O", 0.7152, 0.5424, 0.1229], ["O", 0.3771, 0.3958, 0.6871], ["O", 0.7458, 0.8667, 0.4212], ["O", 0.52, 0.8791, 0.4459], ["O", 0.6018, 0.6452, 0.4089], ["O", 0.6248, 0.4517, 0.9439], ["Ti", 0.5286, 0.1749, 0.1135], ["Ti", 0.3871, 0.1558, 0.3545], ["O", 0.0438, 0.2824, 0.2133], ["O", 0.4142, 0.6043, 0.7332], ["O", 0.2201, 0.2769, 0.0764], ["O", 0.8166, 0.6881, 0.6437], ["Si", 0.7651, 0.143, 0.2349], ["O", 0.3101, 0.9609, 0.5224], ["O", 0.8657, 0.3627, 0.588], ["O", 0.8278, 0.238, 0.3059], ["Ti", 0.409, 0.7329, 0.0942], ["Si", 0.7345, 0.4436, 0.8595], ["O", 0.1714, 0.928, 0.8942], ["O", 0.4716, 0.804, 0.8036], ["O", 0.6707, 0.2005, 0.1573], ["O", 0.3038, 0.6413, 0.1568], ["Si", 0.1196, 0.3536, 0.1299], ["O", 0.7038, 0.8496, 0.8386], ["O", 0.5516, 0.4166, 0.1483], ["Si", 0.2989, 0.5117, 0.1734], ["O", 0.9104, 0.9869, 0.8599], ["O", 0.8995, 0.041, 0.4739], ["Ti", 0.47, 0.1094, 0.8726], ["O", 0.3007, 0.2265, 0.4361], ["O", 0.6868, 0.055, 0.5563], ["O", 0.871, 0.3883, 0.1584], ["O", 0.5638, 0.8444, 0.0212], ["O", 0.4378, 0.0708, 0.1863], ["O", 0.1708, 0.4624, 0.1889], ["Si", 0.3251, 0.3305, 0.0065], ["O", 0.4311, 0.2471, 0.0008], ["O", 0.0406, 0.6454, 0.6299], ["O", 0.9473, 0.3923, 0.3757], ["O", 0.7022, 0.056, 0.3116], ["O", 0.3025, 0.8081, 0.4008], ["Si", 0.9203, 0.3235, 0.2651], ["Si", 0.8065, 0.6384, 0.139], ["Si", 0.2323, 0.9263, 0.414], ["Ti", 0.5641, 0.8965, 0.8722], ["O", 0.9799, 0.9122, 0.0644], ["O", 0.8424, 0.1625, 0.662], ["Si", 0.3466, 0.9714, 0.1915], ["Ti", 0.0948, 0.3558, 0.8211], ["O", 0.7304, 0.5468, 0.7774], ["Si", 0.9156, 0.4548, 0.0508], ["O", 0.4042, 0.771, 0.5983], ["Si", 0.4924, 0.3979, 0.2703], ["O", 0.8469, 0.4444, 0.9369], ["O", 0.4612, 0.2686, 0.2598], ["O", 0.3862, 0.9898, 0.912], ["Si", 0.3955, 0.852, 0.4943], ["O", 0.9254, 0.582, 0.0908], ["O", 0.5162, 0.6191, 0.061], ["Si", 0.9412, 0.435, 0.5022], ["O", 0.5669, 0.0917, 0.9953], ["O", 0.3941, 0.1975, 0.7722], ["O", 0.504, 0.0974, 0.4304], ["O", 0.0983, 0.9281, 0.414], ["O", 0.5731, 0.4315, 0.3737], ["O", 0.1005, 0.4894, 0.7675], ["O", 0.7545, 0.9349, 0.1017], ["Ti", 0.6208, 0.0015, 0.4323], ["O", 0.9122, 0.9037, 0.2658], ["O", 0.8488, 0.9413, 0.6497], ["O", 0.0664, 0.4413, 0.5547], ["Si", 0.597, 0.5116, 0.0664], ["Ti", 0.9392, 0.9068, 0.4132], ["Si", 0.7063, 0.6086, 0.6618], ["O", 0.3467, 0.4503, 0.0578], ["O", 0.0436, 0.3958, 0.0188], ["O", 0.2734, 0.3501, 0.8821], ["O", 0.9639, 0.302, 0.7778], ["O", 0.9603, 0.7916, 0.8376], ["O", 0.7465, 0.334, 0.7791], ["O", 0.6035, 0.6955, 0.668], ["O", 0.8724, 0.0905, 0.162], ["Ti", 0.6911, 0.7531, 0.3465]]}, "run_times": ["r²SCAN and HSE06 on the channel's crystal in our DFT code (8 atoms): 28 s on 16 vCPUs (AMD EPYC).", "melt, quench and vibrations of the glass with PET-MAD, 6 runs (111 atoms): 951 to 2,157 s each on 4 vCPUs (AMD EPYC, Intel Xeon).", "r²SCAN relaxation of the glass in our DFT code, 6 runs (111 atoms): 108 to 285 s each on 16 vCPUs (AMD EPYC).", "levels of the glass in our DFT code, once with HSE06 and twice with dielectric-dependent PBE0, 6 runs (111 atoms): 272 to 908 s each on 16 vCPUs (AMD EPYC, Intel Xeon).", "melt and quench of the insulator on the channel with PET-MAD, 10 runs (250 atoms): 1,313 to 2,666 s each on 16 vCPUs (AMD EPYC).", "r²SCAN relaxation of the stack in our DFT code, 10 runs (250 atoms): 185 to 471 s each on 16 vCPUs (AMD EPYC, Intel Xeon)."]}